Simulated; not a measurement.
{"formula": "ZnO", "space_group": "P6_3mc", "property": "point defect", "of": {"defect": "Ta on Zn's site"}, "method": {"name": "DD-RSH-CAM supercell at one k-point, with the atoms relaxed from where r²SCAN left them after a search in PBEsol, and corrected for its size, with r²SCAN's changes of energy in a larger supercell of 140 atoms", "program": "VASP 6.6.1, with our DFT code for the band gap and the permittivities, and pydefect 0.10.1 for the correction", "known_error": "Only four levels of V to Ni in semiconductors were checked, which were 0.5 eV from measured ones on average and up to 1.2; those tests had no larger supercell, no relaxation in the hybrid and no 4d or 5d guest. This method failed a later check on impurities of many sorts, though it would have passed without the cases in Ge. It missed 6 of 24 measured levels, and we allowed at most a fifth. With each missed one put at a band edge, it was off by 19% of the gap on average, and a guess of mid-gap by 28%. That leaves out 82 more, which it hadn't settled or hadn't been run for. Of the 17 in hosts other than Ge it missed 3, and was off by 14%, against that guess's 25%."}, "notes": ["Charges from +3 to +1 were calculated, in a supercell of 72 atoms whose images lie 9.7 Å apart. There, at one mean-value k-point, away from Γ, VASP relaxed ten defect structures with PBEsol, and then, with r²SCAN, the best at each charge that the defect held. A relaxation stops, often at its first step in the second functional, once it is predicted to gain under 4 meV more in the first or 8 meV in the second, and that gain is counted. One that runs out of steps may have up to 50 meV left. The size correction (after Kumagai and Oba) uses a static permittivity of 8.8 to 9.7 by axis.", "Where Ta has a partly filled d or f shell, its levels are less sure, since its starting structures and spins come from semilocal functionals, and a hybrid too can misplace such a shell.", "Each charge's spin was chosen at a k-point that splits degenerate levels, and in PBEsol unless another came close there, so a higher one may be the true one. Only the nearest neighbours are listed, so longer bonds may be left out.", "In our tests on nine oxides of Zn, Cd or main-group metals, DD-RSH-CAM's gap was always wider than the measured one, by 0.7 eV on average. So this gap may be too wide, and levels may lie nearer one edge or both than is given.", "Spin–orbit coupling is left out, though it is strong in the 5d shell of Ta, so any level or spin that involves that shell is less sure.", "The remaining notes are on the crystal's structure and ground state.", "The gap of an oxide of Zn, Cd, In or tetravalent Sn in r²SCAN is often half the real one."], "caution": "Some of these results are doubtful; see the notes after them.", "structure": {"cell": {"a": 3.235, "c": 5.212}, "sites": [["Zn", "2b", "1/3", "2/3", 0], ["O", "2b", "1/3", "2/3", 0.3795]], "relaxed_in": "r²SCAN", "starting_structure": "a measured one from the Crystallography Open Database"}, "values": {"host_band_gap_eV": 3.92, "stable_charges": null, "transition_levels": [{"charges": "+3/+2", "above_valence_band_eV": null, "below_conduction_band_eV": null}, {"charges": "+2/+1", "above_valence_band_eV": null, "below_conduction_band_eV": null}, {"charges": "+1/0", "above_valence_band_eV": null, "below_conduction_band_eV": null}]}, "ground_state": {"method": "r²SCAN", "program": "our DFT code", "energy_above_hull_meV_per_atom": 0, "magnetic_order": "none"}, "notes_on_the_results": {"notes": ["VASP then relaxed the perfect cell and two of the defect's structures in DD-RSH-CAM, on the same lattice. The perfect cell's atoms moved by up to 0.01 Å, which gained 0.01 eV, and the defect's structures were given the same moves beforehand. The valence-band top is the perfect cell's highest level, moved by r²SCAN's step from its k-point to the true top, and the gap of 3.9 eV is DD-RSH-CAM's by our DFT code. DD-RSH-CAM's share of exact exchange falls from 100% at short range to 23% at long range, which is the inverse of the crystal's electronic permittivity, and is half way between at 0.3 Å.", "With r²SCAN, VASP also relaxed the states that are stable or nearly so in a larger supercell, of 140 atoms whose images lie 12.4 Å apart, and corrected them likewise. That changed their energies by −0.16 eV at +3. DD-RSH-CAM wasn't run in that cell, and its energies at those charges are given the same changes.", "As the Fermi level rises through the gap, the defect's charge seems to go from +3 to +2, then +1, then 0. (+3/+2) isn't settled: at a charge of +2, no state was found that holds its electron, but with a calculated band mass of 0.2 free-electron masses that would be bound too tightly for a hydrogen-like model. (+2/+1) isn't settled: at a charge of +2, no state was found that holds its electron, but with a calculated band mass of 0.2 free-electron masses that would be bound too tightly for a hydrogen-like model. (+1/0) isn't settled: at a charge of +1, a further electron may well be held like the one before it, but this method can't show by how much. It isn't known whether the defect can turn negative.", "Counting from the valence-band top, the study from r²SCAN's energies, in HSE06's gap of 2.5 eV, has (+3/+2) not settled; (+2/+1) not settled; (+1/0) not settled. Not all of that study's levels are settled.", "At a charge of +3, it has 4 O at 1.86 Å, where Zn had 4 O at 1.97 Å.", "In DD-RSH-CAM some of the charge is in a band at a charge of +2, so that state is left out.", "The defect's own relaxation in DD-RSH-CAM gained 0.08 eV at +3.", "These further numbers aren't settled. A state at a charge of +2 isn't counted, since some of the charge is in a band. If it is counted, then by DD-RSH-CAM's own states, at +3 and +2, (+3/+2) lies 0.40 eV below the conduction-band bottom. The energy of so spread an electron depends on the cell. At its one k-point, the perfect crystal's lowest empty level lies 0.91 eV above the conduction-band bottom, and the electron gains up to 0.43 eV by exchange with itself.", "This defect has settled charges or levels only in r²SCAN, so no other functional confirms them.", "Across a series of dopants on Zn's site in this crystal, r²SCAN and HSE06 mostly agree on the trend of the levels that both give as values. Among 14 dopants, 63 pairs of those levels have the same charges and lie at least 5% of the gap apart in some functional, and both put 62 of these pairs in the same order. That leaves out any level that one of them doesn't settle, on which they may agree less. On whether a dopant can turn positive, negative, both or neither anywhere in the gap, they agree for 13 of the 13 whose stable charges both give. DD-RSH-CAM has too few of those levels to be compared."]}, "run_times": {"this_property": ["Our DFT code, r²SCAN DFPT permittivity and Born charges with their ground state (4 atoms, 600 k-points, further k-points of its own for the field's response): 21 s on 4 vCPUs (Intel Xeon).", "Our DFT code, RPA@r²SCAN dielectric matrix at one q-point with its ground state (4 atoms, 18 k-points, 424 empty bands, 150 eV screening cutoff): 4 s on 4 vCPUs (Intel Xeon).", "Our DFT code, DD-RSH-CAM single point (4 atoms, 405 k-points): 11 s on 16 vCPUs (Intel Xeon).", "Our DFT code, DD-RSH-CAM's screened stand-in single point with band energies (4 atoms, 405 k-points, bands at 1 k-point): 10 s on 16 vCPUs (Intel Xeon).", "Our DFT code, r²SCAN single point (4 atoms, 245 k-points): 4 s on 4 vCPUs (Intel Xeon Platinum 8488C).", "Our DFT code, HSE06 single point with band energies (4 atoms, 405 k-points, bands at 1 k-point): 16 s on 16 vCPUs (AMD EPYC).", "Our DFT code, r²SCAN single point with band energies (4 atoms, 486 k-points, bands at 4 k-points): 6 s on 4 vCPUs (Intel Xeon Platinum 8488C).", "Our DFT code, r²SCAN DFPT Γ-point phonons, permittivity and Born charges with their ground state (4 atoms, 600 k-points, further k-points of its own for the field's response): 44 s on 4 vCPUs (Intel Xeon).", "pydefect, finite-size charge corrections, 15 runs: 1 to 3 s each on 4 vCPUs (AMD EPYC), summing to 30 s.", "Its runs, timed or not, include those on the perfect crystal, and the semilocal search for the defect's structures."]}}